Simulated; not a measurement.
{"formula": "Mn5Ru6Ga", "space_group": "Cmmm", "property": "electric field gradients and quadrupole couplings", "method": {"name": "r²SCAN", "program": "dft", "known_error": "In our tests on 74 crystals, none a known magnet or with a U, 83 quadrupole couplings lay typically 10% from the measured ones, but small ones can be far off, and in four salts with nearly degenerate d orbitals Fe's Mössbauer splittings were mostly 1.6 to 3 times too large."}, "notes": ["The gradients are for atoms at rest. Vzz is the tensor's principal value of largest size. A coupling is the size of eQVzz/h, for the isotope's tabulated quadrupole moment Q (Stone, IAEA, INDC(NDS)-0833, 2021). A site's number counts its element's sites in the structure's order.", "The gradients are those of the magnetic state, whose order, uneven filling of the orbitals or slight distortion can give a site a gradient or an asymmetry that the structure's symmetry forbids. Where it makes a site's atoms differ, the largest is given. An NQR line leaves out the hyperfine field of that order, which would split it.", "The remaining notes are on the crystal's structure and ground state.", "r²SCAN can give a metal moments that are too large, or that the real one lacks, and can choose the wrong order.", "r²SCAN's large moments on Mn made several metals' volumes over 5% too large in our tests."], "caution": "Some of these results are doubtful; see the notes after them.", "values": {"sites": {"Mn1": {"Vzz_1e21_V_per_m2": 1.32, "asymmetry": 0.54, "isotope": "55Mn", "quadrupole_coupling_size_MHz": 10.5, "highest_NQR_line_MHz": 3.01}, "Mn2": {"Vzz_1e21_V_per_m2": 0.22, "asymmetry": 0.8, "isotope": "55Mn", "quadrupole_coupling_size_MHz": 1.73, "highest_NQR_line_MHz": 0.473}, "Mn3": {"Vzz_1e21_V_per_m2": -0.42, "asymmetry": 0.29, "isotope": "55Mn", "quadrupole_coupling_size_MHz": 3.37, "highest_NQR_line_MHz": 0.994}, "Ru1": {"Vzz_1e21_V_per_m2": 1.3, "asymmetry": 0.12, "isotope": "101Ru", "quadrupole_coupling_size_MHz": 14.5, "highest_NQR_line_MHz": 4.33}, "Ru2": {"Vzz_1e21_V_per_m2": 0.59, "asymmetry": 0.44, "isotope": "101Ru", "quadrupole_coupling_size_MHz": 6.58, "highest_NQR_line_MHz": 1.91}, "Ga": {"Vzz_1e21_V_per_m2": -0.21, "asymmetry": 0.31, "Vzz_axis": "along b", "isotope": "69Ga", "quadrupole_coupling_size_MHz": 0.868, "highest_NQR_line_MHz": 0.441}}}, "structure": {"cell": {"a": 4.228, "b": 12.676, "c": 5.998}, "sites": [["Mn", "2a", 0, 0, 0], ["Mn", "4i", 0, 0.3323, 0], ["Mn", "4j", 0, 0.3336, 0.5], ["Ru", "4l", 0, 0.5, 0.2465], ["Ru", "8n", 0, 0.167, 0.2487], ["Ga", "2d", 0, 0, 0.5]], "relaxed_in": "r²SCAN", "starting_structure": "a calculated one from the Alexandria database"}, "ground_state": {"method": "r²SCAN", "program": "dft", "energy_above_hull_meV_per_atom": 12, "magnetic_order": "ferromagnetic"}, "notes_on_the_results": {"notes": ["At Ga, a coarser mesh of k-points changes the gradient by 17%.", "By Löwdin's projections, Ga's p orbital along the axis of Vzz holds 0.89 electrons, and the two across it 0.88 each on average. These counts move charge from anions to cations, so they compare only between sites with like neighbours, and to about 0.03 electron. In our tests an imbalance of under 0.2 electron followed the gradient poorly.", "At Mn1, Mn2, Mn3, Ru1 and Ru2, a coarser mesh of k-points may change the gradient by up to a quarter, or by 0.04 × 10²¹ V/m² where it is small."]}, "run_times": {"this_property": ["r²SCAN single point with electric field gradients, 2 runs (12 atoms, spin-polarised): 23 s (540 k-points) and 51 s (1,152 k-points) on 16 vCPUs (AMD EPYC).", "r²SCAN single point (12 atoms, 540 k-points, spin-polarised): 39 s on 16 vCPUs (AMD EPYC).", "Together these used 30 vCPU-minutes."]}}